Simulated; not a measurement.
{"material": "amorphous SiO₂/largely crystalline HfO₂ with an oxide layer of 75% B and 25% Ba", "family": "dipole layers between amorphous silica and largely crystalline hafnia", "design": {"dopant": "B", "codopant": "Ba", "share": 25}, "added_cations_1e14_per_cm2": {"B": 5.44, "Ba": 1.81}, "method": "Learned potentials made this structure. NEP89 quenched the two films, and PET-MAD relaxed them, and then, with every mass set to 25 u, melted the middle of the stack at 5000 K, held it at 3200 K for 4.5 ps, cooled it to 1400 K in 9 ps and then to 100 K, and relaxed it. r²SCAN at 500 eV (PAW, Γ point, dipole correction) then relaxed it for up to 12 steps, towards 0.12 eV/Å. Atoms tagged 0 stayed where the potentials put them, and those tagged 2 moved as one body. The undoped stacks' and crystalline oxides' values were calculated beforehand in the DFT code, with the same PAW files. A threshold shift is the vacuum step of a blank, which is the same stack with a layer of HfO₂, less this stack's.", "check_against_measurements": "This method missed its check: for six elements, differences between mean shifts were 0.32 V off, where 0.25 was allowed and predicting no change gives 0.44. That supports a large change's direction, and not its size. The other quantities are unchecked. No measured shift was compared for B. No measured shift was compared for Ba.", "limits": "There is no silicon channel, gate metal or fixed charge, and the layer was put at the interface by hand. The potentials have no explicit long-range electrostatics. PET-MAD's energies favour large dipoles more than r²SCAN's do, so it probably exaggerates differences between layers. The slab's free faces can set its gap. The melt's height is fixed by an assumed volume for each oxide, which the added thickness mostly repeats.", "note": "This is one small glass. Its step scatters from glass to glass by 0.6 to 1.2 V, depending on the layer, so only the mean of many is a prediction. A state's shares are as the DFT code divides it among the atoms, and another division would give other shares.", "zero_of_the_shifts": "The blank only adds HfO₂ to HfO₂, which should shift nothing, yet its vacuum step lies 0.26 ± 0.05 V from that of the stack with no layer, for an unknown cause. So the zero of these shifts is unsure by about that much, and those from the blank were mostly more negative than the measured ones.", "threshold_shift_of_all_cells_V": {"mean": -0.662, "standard_error": 0.083, "cells": 128, "mean_from_the_stack_with_no_layer": -0.397}, "r2SCAN": {"vacuum_step_hafnia_less_silica_eV": 0.374, "slab_gap_eV": 3.8, "highest_filled_state_shares": {"O": 0.96, "Si": 0.0, "Hf": 0.04, "B": 0.0, "Ba": 0.0}, "lowest_empty_state_shares": {"O": 0.68, "Si": 0.28, "Hf": 0.0, "B": 0.0, "Ba": 0.03}, "threshold_shift_V": -2.014, "largest_force_left_eV_per_angstrom": 0.099, "dopants": {"B": {"effective_coordination_number": 3.13, "oxygen_bond_angstrom": 1.389, "share_of_its_oxygens_on_Si": 0.26, "share_of_its_oxygens_on_Hf": 0.79}, "Ba": {"effective_coordination_number": 4.74, "oxygen_bond_angstrom": 2.681, "share_of_its_oxygens_on_Si": 0.75, "share_of_its_oxygens_on_Hf": 0.38}}, "Si_O_Si_bridges": 43, "oxygens_on_one_Si": 10, "O_O_bonds": 0}, "HSE06_on_that_structure": {"vacuum_step_hafnia_less_silica_eV": 0.287, "slab_gap_eV": 4.782}, "structure_from_the_learned_potentials": {"cell_angstrom": [10.5, 10.5, 29.0], "elements": "O O Si O Si O Si O O O O Si O Si O O Si O O O O O O Si O O O O Si O O O Si Si Si O O Si O O Si O Si O O Si Si O O Si O Si Si O Si Si O O O O O O O O O O O Si O O Si Si O O Hf Hf O O O Hf Hf O O O O Hf Hf O Hf O Hf Hf O O O O O O O Hf Hf O O O O O O O O O Hf Hf O O O Hf Hf O O Hf O Hf O O O O Hf O Hf Hf O Hf Hf O O O O O Hf O Hf O O O B B Ba O O O Ba O O O O O B O O O B B B", "tags": "0000110011101101010100000011000010000101101100111010111101000110010010101112212211121221222121112122111121111221121212222122211122211222121212211111111111111111111", "positions_angstrom": [[2.664, 7.051, 7.564], [5.564, 3.476, 8.036], [6.219, 0.589, 7.066], [2.446, 10.055, 8.976], [3.723, 4.529, 11.708], [6.351, 1.822, 10.786], [6.163, 3.412, 6.535], [1.375, 8.033, 5.531], [5.8, 1.013, 13.015], [6.43, 6.334, 9.942], [4.38, 4.681, 17.103], [8.824, 4.387, 7.353], [5.618, 8.099, 11.868], [9.488, 5.925, 11.143], [7.292, 1.156, 8.178], [2.465, 5.532, 11.364], [5.41, 6.345, 6.042], [4.064, 7.174, 9.898], [6.736, 7.254, 5.732], [0.091, 1.042, 12.265], [0.376, 8.959, 7.783], [8.032, 5.595, 8.033], [9.531, 3.603, 8.593], [0.558, 3.048, 8.615], [3.46, 4.846, 8.614], [6.916, 9.828, 6.331], [4.92, 5.58, 11.93], [8.405, 5.008, 11.848], [0.179, 8.973, 6.184], [4.008, 6.889, 5.348], [3.392, 2.081, 8.636], [5.607, 4.732, 5.718], [8.651, 5.935, 15.164], [7.649, 8.38, 6.523], [3.836, 6.4, 8.491], [9.908, 4.815, 6.213], [5.872, 1.86, 6.069], [9.88, 1.657, 13.6], [5.21, 6.528, 7.64], [0.226, 10.164, 10.16], [1.234, 6.433, 10.911], [7.77, 8.082, 8.133], [5.3, 6.837, 10.988], [8.764, 7.086, 10.267], [9.162, 8.438, 5.886], [3.307, 0.58, 8.013], [7.694, 6.786, 9.068], [1.429, 1.99, 17.104], [0.083, 6.755, 12.08], [0.934, 4.253, 6.107], [6.008, 9.189, 17.735], [4.21, 3.451, 8.899], [7.404, 0.907, 9.836], [8.866, 2.793, 13.07], [10.401, 1.183, 10.674], [7.828, 4.006, 13.029], [0.987, 2.714, 5.485], [4.192, 3.5, 10.532], [1.383, 4.032, 7.636], [1.86, 5.415, 5.474], [4.829, 0.07, 7.762], [0.817, 2.454, 10.131], [8.869, 1.446, 10.275], [2.594, 0.757, 6.558], [7.766, 3.491, 6.554], [0.194, 5.382, 10.15], [0.278, 0.039, 5.678], [2.464, 6.873, 5.944], [7.037, 9.937, 10.293], [0.528, 1.597, 7.867], [1.076, 9.179, 9.217], [1.073, 1.298, 6.337], [5.324, 10.487, 20.021], [3.131, 5.963, 19.202], [1.202, 5.443, 19.197], [2.632, 8.838, 23.232], [1.161, 8.841, 21.838], [7.673, 4.872, 14.371], [9.132, 8.849, 21.631], [2.633, 1.836, 23.231], [2.366, 8.697, 19.886], [6.425, 3.302, 12.652], [9.614, 5.654, 18.622], [1.486, 0.089, 23.652], [3.134, 8.785, 18.133], [2.632, 5.334, 23.229], [0.049, 3.587, 22.116], [0.347, 3.614, 19.869], [7.886, 5.339, 23.216], [3.93, 7.087, 23.602], [5.295, 7.088, 22.126], [5.091, 5.522, 19.101], [3.929, 0.087, 23.607], [2.427, 3.912, 15.144], [0.909, 7.333, 19.93], [7.316, 1.182, 15.627], [9.132, 1.838, 21.634], [3.716, 6.756, 15.79], [1.164, 5.337, 21.833], [5.293, 0.088, 22.128], [5.4, 0.775, 15.198], [7.337, 2.089, 19.006], [4.939, 1.688, 17.196], [5.523, 7.24, 20.047], [3.878, 8.842, 21.646], [10.145, 5.379, 15.065], [4.124, 2.434, 14.915], [9.259, 3.44, 16.993], [5.313, 3.673, 19.946], [6.408, 8.839, 21.832], [5.296, 3.587, 22.125], [5.184, 1.803, 19.197], [1.395, 10.44, 19.83], [6.41, 1.836, 21.839], [7.329, 5.155, 18.738], [0.051, 7.088, 22.114], [6.739, 8.88, 19.542], [9.183, 7.091, 23.584], [6.74, 0.086, 23.65], [7.885, 8.84, 23.217], [9.136, 5.34, 21.631], [0.417, 3.776, 15.955], [1.485, 3.588, 23.652], [9.181, 0.091, 23.594], [3.882, 1.835, 21.645], [8.08, 10.337, 19.5], [4.332, 8.586, 16.563], [8.312, 7.436, 14.644], [7.887, 1.837, 23.222], [0.047, 0.091, 22.119], [3.93, 3.584, 23.601], [8.83, 3.686, 18.817], [1.197, 1.774, 19.056], [6.41, 5.339, 21.831], [6.741, 3.592, 23.647], [1.488, 7.086, 23.647], [1.577, 4.515, 17.49], [9.18, 3.59, 23.587], [7.504, 8.294, 16.464], [3.882, 5.334, 21.645], [3.264, 2.944, 16.893], [1.164, 1.839, 21.837], [6.742, 7.09, 23.645], [7.973, 7.575, 18.542], [8.283, 6.171, 18.236], [3.289, 3.327, 14.279], [4.561, 10.147, 11.094], [8.162, 6.228, 16.706], [5.435, 6.699, 17.312], [3.8, 10.14, 15.498], [8.001, 8.934, 12.588], [3.167, 2.386, 18.939], [9.079, 0.385, 14.247], [8.686, 9.846, 16.34], [3.381, 3.586, 12.946], [1.447, 7.82, 10.058], [8.33, 1.095, 19.154], [0.386, 2.305, 14.606], [9.6, 1.594, 18.938], [6.126, 9.158, 15.235], [4.457, 5.99, 16.609], [8.362, 0.347, 15.474], [6.215, 2.024, 12.18]]}, "structure_after_r2SCAN": {"cell_angstrom": [10.5, 10.5, 29.0], "elements": "O O Si O Si O Si O O O O Si O Si O O Si O O O O O O Si O O O O Si O O O Si Si Si O O Si O O Si O Si O O Si Si O O Si O Si Si O Si Si O O O O O O O O O O O Si O O Si Si O O Hf Hf O O O Hf Hf O O O O Hf Hf O Hf O Hf Hf O O O O O O O Hf Hf O O O O O O O O O Hf Hf O O O Hf Hf O O Hf O Hf O O O O Hf O Hf Hf O Hf Hf O O O O O Hf O Hf O O O B B Ba O O O Ba O O O O O B O O O B B B", "tags": "0000110011101101010100000011000010000101101100111010111101000110010010101112212211121221222121112122111121111221121212222122211122211222121212211111111111111111111", "positions_angstrom": [[2.664, 7.051, 7.564], [5.564, 3.476, 8.036], [6.219, 0.589, 7.066], [2.446, 10.055, 8.976], [3.847, 4.545, 11.685], [6.5, 1.934, 10.779], [6.163, 3.412, 6.535], [1.375, 8.033, 5.531], [6.168, 1.058, 13.009], [6.477, 6.406, 9.967], [5.023, 4.935, 16.986], [8.824, 4.387, 7.353], [5.596, 8.177, 11.866], [9.609, 5.954, 11.113], [7.292, 1.156, 8.178], [2.553, 5.504, 11.373], [5.41, 6.345, 6.042], [4.085, 7.163, 9.894], [6.736, 7.254, 5.732], [0.415, 1.114, 12.208], [0.376, 8.959, 7.783], [8.032, 5.595, 8.033], [9.531, 3.603, 8.593], [0.558, 3.048, 8.615], [3.46, 4.846, 8.614], [6.916, 9.828, 6.331], [5.009, 5.622, 11.931], [8.582, 5.005, 11.841], [0.179, 8.973, 6.184], [4.008, 6.889, 5.348], [3.392, 2.081, 8.636], [5.607, 4.732, 5.718], [9.102, 5.994, 15.056], [7.649, 8.38, 6.523], [3.836, 6.4, 8.491], [9.908, 4.815, 6.213], [5.872, 1.86, 6.069], [10.29, 1.753, 13.574], [5.21, 6.528, 7.64], [0.269, 10.126, 10.179], [1.341, 6.416, 10.885], [7.77, 8.082, 8.133], [5.327, 6.903, 10.991], [8.854, 7.078, 10.224], [9.162, 8.438, 5.886], [3.307, 0.58, 8.013], [7.737, 6.794, 9.076], [2.022, 2.261, 17.006], [0.207, 6.777, 12.036], [0.934, 4.253, 6.107], [6.529, 9.414, 17.591], [4.21, 3.451, 8.899], [7.453, 0.926, 9.835], [9.155, 2.78, 13.046], [10.504, 1.17, 10.662], [8.132, 4.008, 13.066], [0.987, 2.714, 5.485], [4.298, 3.522, 10.503], [1.383, 4.032, 7.636], [1.86, 5.415, 5.474], [4.829, 0.07, 7.762], [0.876, 2.464, 10.1], [8.952, 1.382, 10.296], [2.594, 0.757, 6.558], [7.766, 3.491, 6.554], [0.3, 5.378, 10.113], [0.278, 0.039, 5.678], [2.464, 6.873, 5.944], [6.997, 9.986, 10.297], [0.528, 1.597, 7.867], [1.102, 9.154, 9.215], [1.073, 1.298, 6.337], [5.989, 10.783, 19.886], [3.782, 6.232, 19.044], [1.849, 5.733, 19.081], [3.369, 9.145, 23.103], [1.899, 9.148, 21.71], [8.077, 4.854, 14.426], [9.869, 9.156, 21.502], [3.371, 2.143, 23.103], [3.029, 8.99, 19.797], [6.704, 3.356, 12.689], [10.25, 5.942, 18.552], [2.223, 0.397, 23.524], [3.72, 9.037, 18.022], [3.37, 5.641, 23.101], [0.787, 3.895, 21.988], [1.015, 3.898, 19.759], [8.624, 5.647, 23.087], [4.668, 7.394, 23.473], [6.033, 7.396, 21.997], [5.746, 5.798, 18.991], [4.667, 0.394, 23.478], [2.943, 4.129, 15.064], [1.587, 7.625, 19.818], [7.857, 1.264, 15.59], [9.87, 2.146, 21.505], [4.272, 6.946, 15.669], [1.902, 5.644, 21.704], [6.031, 0.396, 22.0], [5.907, 0.982, 15.225], [7.968, 2.368, 18.911], [5.53, 1.963, 17.126], [6.175, 7.529, 19.902], [4.616, 9.15, 21.517], [10.599, 5.475, 14.846], [4.611, 2.609, 14.856], [9.841, 3.72, 16.946], [5.965, 3.974, 19.829], [7.145, 9.147, 21.704], [6.034, 3.895, 21.997], [5.809, 2.105, 19.119], [2.052, 10.733, 19.732], [7.147, 2.144, 21.711], [7.965, 5.421, 18.672], [0.788, 7.396, 21.986], [7.351, 9.178, 19.376], [9.92, 7.399, 23.455], [7.477, 0.394, 23.522], [8.622, 9.147, 23.089], [9.873, 5.648, 21.502], [0.958, 3.976, 15.853], [2.223, 3.896, 23.524], [9.918, 0.398, 23.466], [4.619, 2.142, 21.517], [8.717, 10.606, 19.343], [4.851, 8.783, 16.434], [8.614, 7.433, 14.476], [8.625, 2.145, 23.093], [0.785, 0.398, 21.99], [4.667, 3.891, 23.473], [9.469, 3.96, 18.782], [1.816, 2.052, 18.966], [7.147, 5.647, 21.703], [7.478, 3.899, 23.518], [2.226, 7.393, 23.518], [2.147, 4.791, 17.36], [9.918, 3.897, 23.458], [7.944, 8.328, 16.349], [4.619, 5.642, 21.517], [3.841, 3.245, 16.834], [1.901, 2.147, 21.708], [7.479, 7.398, 23.517], [8.556, 7.816, 18.391], [8.922, 6.413, 18.154], [3.714, 3.418, 14.218], [4.568, 10.305, 11.289], [8.809, 6.38, 16.617], [6.113, 6.95, 17.072], [4.297, 10.371, 15.441], [7.992, 9.098, 12.669], [3.768, 2.705, 18.851], [9.614, 0.44, 14.25], [9.161, 9.853, 16.272], [3.617, 3.501, 12.865], [1.522, 7.792, 10.008], [8.962, 1.372, 19.035], [0.826, 2.504, 14.483], [10.234, 1.879, 18.835], [6.603, 9.307, 15.088], [5.084, 6.217, 16.45], [8.875, 0.39, 15.449], [6.484, 2.101, 12.177]]}, "run_times": ["melt and quench of 2 cells with the learned potential PET-MAD, 64 runs (163 atoms): 2,264 to 5,945 s each on 4 vCPUs (AMD EPYC, Intel Xeon).", "r²SCAN relaxation, 128 runs (163 atoms): 100 to 1,123 s each on 16 vCPUs (AMD EPYC, Intel Xeon).", "HSE06 single point, 4 runs (163 atoms): 363 to 443 s each on 16 vCPUs (AMD EPYC)."]}